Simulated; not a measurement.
{"formula": "FeGe", "space_group": "P6/mmm", "property": "relaxed structure and ground state", "method": {"name": "PBE+D3", "program": "dft", "in_general": "The crystal is relaxed with density functional theory in a plane-wave PAW code, using PBE+D3, with spin. That is PBE, a GGA functional, with the D3(BJ) correction for dispersion forces. DFT starts from a learned potential's guess (PET-MAD or PET-OMat) where that lies near the starting structure, and from the starting structure too where the guess goes far. A few collinear magnetic orders are tried wherever a moment survives, and the relaxation keeps the starting symmetry unless such an order lowers it. All this is at 0 K, for perfectly ordered crystals, without zero-point energy, spin–orbit coupling or a Hubbard U."}, "structure": {"cell": {"a": 4.919, "c": 4.003}, "sites": [["Fe", "3f", 0.5, 0, 0], ["Ge", "1a", 0, 0, 0], ["Ge", "2d", "1/3", "2/3", 0.5]], "relaxed_in": "PBE+D3", "starting_structure": "a calculated one from the Materials Project", "before_relaxation": {"space_group": "P6/mmm", "cell": {"a": 4.998, "c": 4.116}, "sites": [["Fe", "3f", 0.5, 0, 0], ["Ge", "1a", 0, 0, 0], ["Ge", "2d", "1/3", "2/3", 0.5]]}}, "values": {"volume_Å3_per_atom": 13.98, "density_g_per_cm3": 7.63, "formation_energy_eV_per_atom": -0.174, "band_gap_eV": 0.0, "magnetic_order": "antiferromagnetic", "net_spin_moment_μB_per_formula_unit": 0.0, "largest_atomic_spin_moment_μB": 1.44}, "notes_on_the_results": {"notes": ["Relaxed FeGe: space group P6/mmm, 6 atoms in the primitive cell, 13.98 Å³ per atom, 7.63 g/cm³", "Neighbours: Fe has 6 Ge (4 at 2.45 and 2 at 2.46 Å) and 4 Fe at 2.46 Å. Ge1 has 6 Fe at 2.46 Å. Ge2 has 6 Fe at 2.45 Å and 3 Ge at 2.84 Å.", "Formation energy: −0.174 eV per atom, from ferromagnetic bcc Fe (space group Im-3m) and Ge (space group Fd-3m).", "Magnetism: antiferromagnetic, with no net moment. Spins are parallel out to 2.46 Å, and opposed in all of the Fe–Fe pairs at 4.00 Å and in none at 4.26 Å. The spins form alternating (001) layers, 4.0 Å apart. The moments within atomic spheres, whose radii are about 0.4 of each atom's shortest bond and so grow with it, are Fe ±1.44, Ge1 ±0.07 μB.", "This is the lowest state found from 14 collinear starts. On the structure relaxed from parallel spins, rougher runs with fewer k-points give the states these energies in meV per Fe, by the share of Fe–Fe pairs that are opposed: this order (none at 2.46 Å and all at 4.00 Å), −9.5; parallel, 0; 1/3 at 2.46 Å and all at 4.00 Å, +78; 1/3 at 2.46 Å and none at 4.00 Å, +85. With the full k-points, and relaxed only where that promised a gain, this state lies 10.1 meV per Fe below parallel spins. Relaxing this order promised next to no gain, so its structure is the one to which the parallel start relaxed. The list leaves out further states, from +140 up.", "Band gap (PBE+D3): none, so it is a metal. The density of states at the Fermi level, averaged over about 0.1 eV, is 0.74 per eV per atom."]}, "run_times": {"this_calculation": ["PBE+D3 single point, 20 runs: from 4 s (6 atoms, 441 k-points, spin-polarised, light settings) to 22 s (12 atoms, 240 k-points, spin-polarised, light settings) on 4 vCPUs (AMD EPYC), summing to 3.1 min.", "PBE+D3 single point (12 atoms, 600 k-points, spin-polarised): 22 s on 16 vCPUs (Intel Xeon).", "PBE+D3 relaxation (6 atoms, 576 k-points, spin-polarised, 5 steps): 16 s on 4 vCPUs (AMD EPYC).", "PBE+D3 relaxation, 3 runs (spin-polarised): from 15 s (6 atoms, 1,200 k-points, 7 steps) to 28 s (12 atoms, 256 k-points, 7 steps) on 16 vCPUs, summing to 59 s.", "PBE+D3 single point, 2 runs (spin-polarised, light settings): 9 s (6 atoms, 441 k-points) and 1.9 min (12 atoms, 245 k-points) on 4 vCPUs (AMD EPYC).", "PBE+D3 single point with band energies (12 atoms, 600 k-points, bands at 128 k-points, spin-polarised): 34 s on 16 vCPUs (Intel Xeon).", "s-dftd3, D3 dispersion energies at several volumes (6 atoms): 2 s on 4 vCPUs (AMD EPYC).", "Together these used 52 vCPU-minutes."]}}